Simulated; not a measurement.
{"what": "Modifying a surface, as before an etch: H replaced by F, on Si(110), with one H on each top Si atom", "coverage": "6 exchanges in the cell, which is 4.8 per nm², or 1 for each (1×1) cell of the unreconstructed face", "series": "The coverage changes, through 1, 3, 6, 9 and 12 in the cell.", "method": "Plane-wave PAW DFT in our DFT code, with a smooth cutoff centred on 570 eV, a Γ-centred 3×3 mesh, a dipole correction, and Gaussian smearing of 0.02 eV, extrapolated to zero. Slabs and gases were relaxed in r²SCAN+rVV10. RPBE, rev-vdW-DF2 and HSE06 are single points on the r²SCAN+rVV10 structures and lattice, and of those only rev-vdW-DF2 has dispersion. The cell keeps the untreated lattice, so a modified layer can be strained. Energies have no zero-point, thermal or spin–orbit terms, and none is a barrier. Each slab's energy had a search for lower electronic states, spin-polarised ones included (a lighter one in HSE06). Each gas is the lowest of a few shapes, in each functional's own lowest spin, which needn't be the measured ground state.", "starting_surface": "H₂₄Si₆₀, over 125.4 Å². The slab was cut from the bulk crystal, with 5 atomic layers and an H-capped back. The lowest layer and its H are held.", "search": "Basin hopping with short anneals, on the learned potentials PET-MAD-XS and PET-MAD-S (1.6), which have no spin, tried 9,682 structures, with the added atoms on the surface, in its bonds and beneath it. The lowest structures on like materials and with other added elements were also tried here, first on a learned potential. The surface's own atoms could move, but none was added or lost beyond the exchange, which fixes only the net composition. A structure didn't count if a molecule had come off (but for a hydride that hydrogen bonds hold), if two like added atoms had bonded, if one lay among the held atoms, or if it stood over 6 Å above the starting top. DFT calculated 16 of them and relaxed 7, with PET-MAD-S choosing the optimiser's steps. The lowest in this cell needn't be the real surface's form, nor one that it can reach.", "known_errors": "This kind's check against measurements passed for structures, and missed for energies and levels. In r²SCAN+rVV10, 25 bond lengths of adatoms on metals, Si and Ge were off by a mean 1.3% (0.03 Å), and the commonest site was right in all 30 layers, though for I on Ni(100) the lowest structure was a rebuilt one, and not the measured overlayer. It overbound H, O, Cl and I on metals by a mean 12% of the bond to the free atom (0.41 eV in 14 cases, against a mark of 8%), and by 28% in the four with a halogen. On those 14, rev-vdW-DF2 erred by 12% and RPBE by 5%. They take the lowest calculated coverage, which can be below the measured one. In r²SCAN+rVV10, eight changes of a work function, ionisation energy or electron affinity were off by a mean 38% (0.51 eV, against a mark of 25%), and 11 of 12 measured signs were right. The largest error was 87% (2.6 eV), for O on diamond, where the search found a rebuilt layer that the real surface needn't have. No binding energy was checked on a semiconductor. Against nine measured enthalpies of reactions among main-group gases, the bare electronic energies were off by a mean 2% (0.16 eV) in r²SCAN+rVV10, 8% in RPBE, 5% in rev-vdW-DF2 and 2% in HSE06. Against four of tungsten's fluorides, which also lack spin–orbit coupling, r²SCAN+rVV10 overbound by a mean 7% (0.9 eV). Removal energies haven't been checked against measurements, and aren't etch rates. They can jump by several eV between coverages, with how well the hole heals. Of about 1,600 whose remaining atoms another calculation also reached, a fifth were over 10% lower with the rest in its lowest known form. RPBE's removal energies can be far below the others'. In one test each on Si, TiN and HfO₂, relaxing the slabs in RPBE at its own volume raised them by 1, 5 and 19% (up to 0.65 eV), which closed under a fifth of that difference. A second search, twice as hard and from another seed, ended over 0.05 eV a cell above or below the first in 3 of 78 plain overlayers, and in 33 of 76 rebuilt layers. Those 33 differed by a median 3% of the mean reaction energy (0.04 eV), and four by over 10%. On the same structures and one k-point, VASP differed from our DFT code by a mean 0.7% in both 173 reaction energies (0.01 eV) and 100 removal energies (0.03 eV).", "lowest_structure_in_r²SCAN+rVV10": "The added atoms lie on the surface, and break none of its back bonds.", "reaction_energies_eV (negative is downhill)": [{"reaction": "H(surface) + HF(g) → F(surface) + H₂(g)", "mean_from_the_starting_surface": {"r²SCAN+rVV10": -1.01, "RPBE": -0.82, "rev-vdW-DF2": -0.97, "HSE06": -0.8}, "methods_on_its_sign": "they agree", "mean_from_3_to_6_in_the_cell": {"r²SCAN+rVV10": -1.0, "RPBE": -0.81, "rev-vdW-DF2": -0.96, "HSE06": -0.79}}, {"reaction": "H(surface) + 1/2 F₂(g) → F(surface) + 1/2 H₂(g)", "mean_from_the_starting_surface": {"r²SCAN+rVV10": -3.82, "RPBE": -3.52, "rev-vdW-DF2": -3.68, "HSE06": -3.71}, "methods_on_its_sign": "they agree"}], "taking_off_an_atom": {"about": "The energy to take one atom of the surface into the gas, alone or with ligands from within 5 Å. PET-MAD-S ranked up to 12 unlike atoms that have enough within that reach, mostly with only their own and the nearest others, and DFT relaxed what the easiest of those left behind. That had no further search, so each value is an upper bound on its reaction's energy in this cell. A lone atom was taken from a modified site. Bonds and moves are net changes, since a like atom can drop into the hole. Only these products were tried.", "from_this_surface": [{"leaves_as": "SiF(g)", "its_unpaired_electrons_in_r²SCAN+rVV10": 1, "energy_eV": {"r²SCAN+rVV10": 5.65, "RPBE": 4.57, "rev-vdW-DF2": 5.1, "HSE06": 5.45}, "methods_on_the_sign": "they agree", "bonds_cut": {"Si–Si": 3}, "net_bonds_gained_by_the_rest": {"Si–Si": 2}, "its_ligands": "It had 1 of its 1 ligand already.", "atoms_tried": 3, "largest_move_of_the_rest_Å": 1.3, "doubts": ["Some of these results are doubtful; see the notes after them."], "notes_on_the_results": {"doubts": ["It has little or no gap in r²SCAN+rVV10, and the mesh was chosen for a slab with one."]}}, {"leaves_as": "SiF₂(g)", "its_unpaired_electrons_in_r²SCAN+rVV10": 0, "energy_eV": {"r²SCAN+rVV10": 4.6, "RPBE": 3.45, "rev-vdW-DF2": 3.98, "HSE06": 4.27}, "methods_on_the_sign": "they agree", "bonds_cut": {"Si–Si": 3, "Si–F": 1}, "net_bonds_gained_by_the_rest": {"Si–Si": 1}, "its_ligands": "It had 1 of its 2 ligands, and took 1 from other atoms.", "atoms_tried": 3, "largest_move_of_the_rest_Å": 1.77}, {"leaves_as": "SiF₄(g)", "its_unpaired_electrons_in_r²SCAN+rVV10": 0, "energy_eV": {"r²SCAN+rVV10": 4.28, "RPBE": 3.51, "rev-vdW-DF2": 4.17, "HSE06": 4.1}, "methods_on_the_sign": "they agree", "bonds_cut": {"Si–Si": 3, "Si–F": 3}, "net_bonds_gained_by_the_rest": {"Si–Si": 1}, "its_ligands": "It had 1 of its 4 ligands, and took 3 from other atoms.", "atoms_tried": 2, "largest_move_of_the_rest_Å": 1.75}], "from_the_starting_surface": [{"leaves_as": "SiH(g)", "its_unpaired_electrons_in_r²SCAN+rVV10": 1, "energy_eV": {"r²SCAN+rVV10": 6.34, "RPBE": 5.36, "rev-vdW-DF2": 5.85, "HSE06": 6.21}, "methods_on_the_sign": "they agree", "bonds_cut": {"Si–Si": 3}, "net_bonds_gained_by_the_rest": {"Si–Si": 2}, "its_ligands": "It had 1 of its 1 ligand already.", "atoms_tried": 2, "largest_move_of_the_rest_Å": 1.29, "doubts": ["Some of these results are doubtful; see the notes after them."], "notes_on_the_results": {"doubts": ["It has little or no gap in r²SCAN+rVV10, and the mesh was chosen for a slab with one."]}}]}, "the_modified_layer": {"about": "All in r²SCAN+rVV10, as means over each group. For the surface's own atoms, two numbers are the values before and after the modification. Bonds are judged by distance. A back bond joins two of the starting surface's atoms, other than H and terminal groups, and counts as broken once it's 25% longer or another atom has gone into it. ICOHP (more negative for a stronger covalent bond, and not a bond energy) and the bond order ICOBI come from our DFT code's own, still provisional projection, and compare only between bonds of the same elements. Bader's charges are left out where their basins are in doubt. Löwdin's depend on the projection, and show only trends.", "added_atoms": [{"atoms": "6 F, bonded to 1 Si", "height_over_those_Å": 1.29, "Bader_charge_e": -0.88, "Löwdin_charge_e": -0.48, "F–Si": {"length_Å": 1.615, "ICOHP_eV": -7.92, "ICOBI": 0.65}}], "lowest_and_highest_added_atom_over_the_starting_top_Å": [0.07, 0.07], "mean_distance_to_the_nearest_like_added_atom_Å": {"F": 3.84}, "the_surface's_atoms": [{"atoms": "6 Si, bonded to 1 F of the added atoms", "rise_Å": -0.01, "Bader_charge_e": [0.67, 0.8], "change_of_Löwdin_charge_e": 0.56, "back_bonds_an_atom": {"before": 3.0, "kept": 3.0}, "kept_back_bonds": {"to": "Si", "length_Å": [2.346, 2.348], "ICOHP_eV": [-5.56, -5.7], "ICOBI": [0.951, 0.913]}}], "broken_back_bonds_in_the_cell": 0}, "levels_eV": {"about": "The edges are the highest filled and lowest empty levels on the mesh, from the vacuum over the top face. The whole slab's are often states of its untreated back, so the upper half's take only levels with a third or more of their weight above about the starting slab's middle, and can jump by 1 eV or more as a level crosses that share. They are a thin slab's, which may be surface states, and aren't the bulk's ionisation energy or electron affinity.", "edges": {"r²SCAN+rVV10": {"before": {"whole_slab": [-4.82, -3.59], "upper_half": [-4.82, -3.59]}, "after": {"whole_slab": [-5.63, -4.43], "upper_half": [-5.63, -4.43]}}, "HSE06": {"before": {"whole_slab": [-5.05, -3.4], "upper_half": [-5.05, -3.4]}, "after": {"whole_slab": [-5.92, -4.3], "upper_half": [-5.92, -4.3]}}}, "rise_of_the_vacuum_level_over_the_held_atoms'_potential": {"r²SCAN+rVV10": 0.84, "RPBE": 0.8, "rev-vdW-DF2": 0.83, "HSE06": 0.9}}, "other_structures": {"others_that_r²SCAN+rVV10_relaxed_to_within_0.01_to_0.2_eV_a_cell": 5, "some_with_other_sites_or_bonds (which needn't be the next lowest)": [{"r²SCAN+rVV10_energy_above_this_one_eV_a_cell": 0.78, "added_atoms": "6 F bonded to 1 Si. Broken bonds of the surface's own: 1. New ones: 1."}]}, "structure": {"about": "Relaxed in r²SCAN+rVV10, in Cartesian Å, and without its 48 deepest atoms.", "cell": [[11.531, 0.0, 0.0], [0.0, 10.872, 0.0], [0.0, 0.0, 30.0]], "added": ["F 0.00 0.96 12.16", "F 0.00 6.39 12.16", "F 7.69 0.96 12.16", "F 7.69 6.39 12.16", "F 3.84 0.96 12.16", "F 3.84 6.39 12.16"], "others": ["H 5.77 8.63 12.10", "H 9.61 3.19 12.10", "H 1.92 8.63 12.10", "H 9.61 8.63 12.10", "H 1.92 3.19 12.10", "H 5.77 3.19 12.10", "Si 5.77 4.07 10.90", "Si 1.92 4.07 10.90", "Si 5.77 9.51 10.90", "Si 9.61 9.51 10.90", "Si 1.92 9.51 10.90", "Si 9.61 4.07 10.90", "Si 7.69 10.85 10.87", "Si 0.00 10.85 10.87", "Si 3.85 5.42 10.87", "Si 0.00 5.42 10.87", "Si 3.85 10.85 10.87", "Si 7.69 5.42 10.87", "Si 5.77 8.16 8.97", "Si 1.92 8.16 8.97", "Si 9.61 8.16 8.97", "Si 1.92 2.72 8.97", "Si 5.77 2.72 8.97", "Si 9.61 2.72 8.97", "Si 7.69 1.36 8.96", "Si 3.85 6.79 8.96", "Si 7.69 6.79 8.96", "Si 0.00 6.79 8.96", "Si 3.85 1.36 8.96", "Si 0.00 1.36 8.96"]}, "run_times": ["r²SCAN+rVV10 relaxation of the starting surface in our DFT code, with other functionals' single points (84 atoms): 344 s on 16 vCPUs (AMD EPYC).", "r²SCAN+rVV10 relaxations of a gas in our DFT code, with other functionals' single points, 7 runs (2 to 5 atoms): 29 to 1,851 s each on 8 vCPUs (AMD EPYC).", "relaxations with the treatment undone, on the learned potential PET-MAD-S (1.6): 110 s on 16 vCPUs (AMD EPYC).", "r²SCAN+rVV10 relaxations of the surfaces that products leave behind, in our DFT code, with other functionals' single points, 2 runs (79 to 82 atoms): 886 to 7,117 s each on 16 vCPUs (AMD EPYC).", "HSE06 single points in our DFT code, from r²SCAN+rVV10's states, 2 runs (84 atoms): 1,144 to 6,115 s each on 32 vCPUs (Intel Xeon).", "a look for atoms to remove, on the learned potential PET-MAD-S (1.6), 2 runs: 26 to 37 s each on 16 vCPUs (Intel Xeon).", "basin hopping on the learned potentials PET-MAD-XS and PET-MAD-S (1.6), 2 runs (84 atoms): 923 to 1,063 s each on 16 vCPUs (AMD EPYC, Intel Xeon).", "r²SCAN+rVV10 relaxations of a coverage's candidates in our DFT code, with other functionals' single points (84 atoms): 2,577 s on 16 vCPUs (Intel Xeon).", "relaxations with a learned potential, and not DFT, 2 runs (84 atoms): 1 s each on one shared H100."]}